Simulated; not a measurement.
{"formula": "K3Sr2UTe6", "space_group": "C2/m", "property": "effective masses", "method": {"name": "r²SCAN+rVV10 without spin–orbit coupling or phonons, as the bare bands' conductivity masses, averaged over each edge's carriers at 300 K", "program": "The DFT code and BoltzTraP2 26.3.1"}, "notes": ["A carrier's mass is the harmonic mean over directions.", "The distance to the next band is the least at one k-point, among the states within 0.1 eV of the edge.", "The moments are held in their order, which a real crystal may have lost at 300 K. Another order, even of nearly the same energy, can halve or double a heavy mass.", "In reality an actinide's 5f bands are much changed by spin–orbit coupling and by correlation, which are left out, so the figures for any edge that is made of them are only a rough guide.", "The remaining notes are on the crystal's structure and ground state.", "A partly filled 5f shell has several states in r²SCAN, and a calculation can end in one that is up to 0.1 eV per atom above the lowest, with another gap and another ranking of the magnetic orders.", "The ground state's moments on uranium are the spins alone, without the orbital moments that spin–orbit coupling brings. The real moments on uranium, and their order, may be quite different, or they may vanish.", "With moments on an open 5f shell, the gap in r²SCAN+rVV10 was typically one to two thirds of HSE06's in our tests, both without spin–orbit coupling, which may narrow them.", "r²SCAN+rVV10 can choose the wrong magnetic order, or give one to a crystal that really has none."], "caution": "Some of these results are doubtful; see the notes after them.", "structure": {"cell": {"a": 8.08, "b": 13.975, "c": 8.478, "beta": 108.58}, "sites": [["K", "2a", 0, 0, 0], ["K", "4g", 0, 0.3253, 0], ["Sr", "4h", 0, 0.1656, 0.5], ["U", "2d", 0, 0.5, 0.5], ["Te", "4i", 0.2696, 0, 0.719], ["Te", "8j", 0.2254, 0.3467, 0.7171]], "relaxed_in": "r²SCAN+rVV10", "starting_structure": "a calculated one from the Alexandria database"}, "values": {"electron_mass_mₑ": 4.5, "electron_masses_by_direction_mₑ": {"along a": 2.1, "along b": 7.3, "normal to the ab plane": 18}, "electron_density_of_states_mass_mₑ": 7.3, "effective_density_of_conduction_states_at_300_K_per_cm3": 5e+20, "distance_to_the_next_conduction_band_of_its_spin_eV": 0.0, "hole_mass_mₑ": 4.0, "hole_masses_by_direction_mₑ": {"at 7° from a": 2.5, "along b": 4.0, "at 7° from the normal to the ab plane": 9.8}, "hole_density_of_states_mass_mₑ": 6.4, "effective_density_of_valence_states_at_300_K_per_cm3": 4.1e+20, "distance_to_the_next_valence_band_of_its_spin_eV": 0.0}, "ground_state": {"method": "r²SCAN+rVV10", "program": "dft", "energy_above_hull_meV_per_atom": 0, "magnetic_order": "antiferromagnetic"}, "notes_on_the_results": {"notes": ["The magnetic cell is twice as large as the crystal's primitive cell. That folds the bands, so the next band can be the same one, brought from another wavevector."], "on_the_method": {"known_error": "We have no test on magnets or on bands as narrow as its electrons' and holes', whose masses depend strongly on the functional, and whose real carriers often hop as small polarons."}}, "run_times": {"this_property": ["r²SCAN+rVV10 single point with band energies, 6 runs (24 atoms, 48 k-points, spin-polarised): from 40 s (bands at 1 k-point) to 8.7 min (bands at 320 k-points) on 16 vCPUs (Intel Xeon), summing to 22 min.", "BoltzTraP2, band interpolation and Boltzmann transport (24 atoms, 28 bands, 446 irreducible k-points): 4 s on 4 vCPUs (AMD EPYC).", "Together these used 5.8 vCPU-hours."]}}